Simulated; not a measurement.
{"formula": "Sr2FeZrO6", "space_group": "P4/mmm", "property": "optical response and colour of a metal", "method": {"name": "r²SCAN+U (U = 2.5 eV on Fe)", "program": "dft", "known_error": "In our tests on 21 metals, its reflectance near 633 nm missed the measured one by 4 percentage points in the median, but by 19 to 28 in copper, TiN and AuAl₂, and in an earlier test by 38 in VN."}, "notes": ["The spectrum is that of independent particles, without local fields or spin–orbit coupling. The free electrons' damping isn't calculated, but taken as 0.1 eV. The transitions between bands are smeared by 0.1 eV, and their lifetimes, which would smooth peaks and dips, are left out.", "A reflectance is a flat surface's at normal incidence, and the colour is that of its mirror reflection in daylight. They and ε are means over polarisations. The film is free-standing and has that mean ε, and the sunlight is AM1.5G. The sphere is far smaller than the wavelength, and a value for a range is a mean over photon energy.", "These are the figures of the magnetic order that is given, and can change much with that order. The plasma energy and colour can be far off if the moments are false.", "The lowest plasmon is taken as the first energy at which ε₁ rises through zero with an ε₂ under 2, or under 5 if that zero is sharp. The strongest peak of energy loss can lie far higher.", "The remaining notes are on the crystal's structure and ground state.", "r²SCAN+U can choose the wrong magnetic order, or give one to a crystal that really has none."], "caution": "The crystal's structure or ground state is in some doubt; see the notes after the results.", "values": {"unscreened_plasma_energy_of_free_electrons_eV": 2.1, "least_unscreened_plasma_energy_over_polarisations_eV": 1.46, "polarisation_of_plasmon_and_onset": "across c", "lowest_plasmon_eV": 1.19, "interband_onset_eV": null, "width_of_clear_window_above_plasmon_eV": 0.94, "reflectance_percent": {"450 nm": 21, "550 nm": 15, "633 nm": 15, "650 nm": 15}, "permittivity_at_633_nm": {"ε1": 4.3, "ε2": 1.8}, "interband_ε2": {"0.5 eV": 2.1, "0.75 eV": 2.6, "1 eV": 2.1, "1.25 eV": 0.84, "1.5 eV": 1.0, "2 eV": 1.6, "3 eV": 4.7, "5 eV": 0.76}, "colour_CIELAB": {"L*": 47, "a*": 2, "b*": -11, "C*": 12}, "sunlight_absorbed_by_an_opaque_piece_percent": 80, "daylight_through_a_10_nm_film_percent": 81, "width_of_hyperbolic_range_eV": 0.03, "absorption_of_a_small_sphere_in_water_um2_per_um3": {"400 to 700 nm": 7.5, "700 to 1350 nm": 7.8}, "mean_interband_ε2_from_800_to_2500_nm": 1.7}, "structure": {"cell": {"a": 4.054, "c": 7.864}, "sites": [["Sr", "2g", 0, 0, 0.2309], ["Fe", "1c", 0.5, 0.5, 0], ["Zr", "1d", 0.5, 0.5, 0.5], ["O", "2e", 0, 0.5, 0.5], ["O", "2f", 0, 0.5, 0], ["O", "2h", 0.5, 0.5, 0.2343]], "relaxed_in": "r²SCAN+U (U = 2.5 eV on Fe)", "starting_structure": "a calculated one from the Alexandria database"}, "ground_state": {"method": "r²SCAN+U", "program": "dft", "energy_above_hull_meV_per_atom": 52, "magnetic_order": "ferromagnetic"}, "notes_on_the_results": {"notes": ["The free electrons' plasma energy is 2.10 eV (2.4 across c and 1.5 along c). The plasmon is given for light polarised across c, where the crystal conducts best. With the transitions between bands, the lowest plasmon lies at 1.19 eV, where that polarisation's ε₁ rises through zero and ε₂, with the free electrons' part, is 1.3. By axis, the lowest plasmons are: 1.19 eV across c and none under 8 eV (a zero at 0.55 eV is too damped) along c.", "Up to 8 eV, the mean ε₂ of the transitions between bands has local peaks of 2.7 at 0.8 eV, 5.0 at 3.4 eV and 4.5 at 6.8 eV. For light polarised across c, the ε₂ of the transitions between bands is already over 1 at 0.3 eV, the lowest energy that is looked at, so no onset is given. But it falls under 1 higher up. Counting only energies below 5 eV, it stays there longest from 3.95 eV, and that stretch ends at 5.43 eV. It stays under 1 from the plasmon up to 2.13 eV, which is a clear window of 0.94 eV.", "At 633 nm, depending on the polarisation, it reflects 12% across c and 20% along c, a contrast of 7 points by the unrounded values.", "Between 0.5 and 5 eV, a small sphere of it in water absorbs with its most prominent peak at 3.68 eV, where its cross-section for each volume is 36 μm² per μm³ and ε is 0.86 + 6.2i for the polarisation that absorbs most. The sphere's plasmon needs ε₁ near −3.5 and a small ε₂.", "From 0.55 eV to 1.18 eV, ε₁ is negative for one polarisation and positive for another. But to count as hyperbolic it has to be larger in size than ε₂ in both, and no such range is 0.05 eV wide. Within that stretch it comes nearest at 0.70 eV, where ε is −5.0 + 4.6i across c and 2.4 + 2.1i along c.", "The remaining notes are on the crystal's structure and ground state.", "The Fe ions lie on a symmetry axis and, by a rough count from the net moment, may have their d level partly filled, and no run started from a Jahn–Teller distortion that alternates from ion to ion. So r²SCAN+U could have missed a gap that needs such a distortion, or an order of the orbitals or charges.", "The crystal comes out as a metal with its U, which suits insulators: a U favours moments, and an order of charges or orbitals that would open a gap can be missed."]}, "run_times": {"this_property": ["r²SCAN+U single point with independent-particle optics (10 atoms, 1,024 k-points, 107 bands, k·p interpolation between the k-points, spin-polarised): 93 s on 16 vCPUs (Intel Xeon)."]}}